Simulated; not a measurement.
{"material": "bilayer CuC₂NH₂Br", "family": "bilayers of layered halides, oxides and other crystals", "design": {"layer": "CuC2NH2Br"}, "joint": "bilayer CuC₂NH₂Br", "method": "Two layers in vacuum, at 0 K, with their atoms and lattice relaxed in r²SCAN+rVV10 (PAW, 500 eV, and 700 eV for the lattice). They are also pressed up to 1.2 Å closer and relaxed again, and the lower minimum is kept. Stiffnesses are those between the layers' centres of mass, with each plane of atoms free to move as a whole, and that for shear is the mean of two directions. The parted layers keep the joint's lattice. Where a crystal has two unlike gaps that alternate, only one is calculated. Band gaps are found on a k-mesh, where any spin–orbit shift is r²SCAN's, and any shift to HSE06 is interpolated from a mesh that may be coarser. Energies and forces have no spin–orbit coupling or dipole correction. No other stacking, magnetic order or charge-density wave is sought.", "check_against_measurements": {"summary": "The gap was compared with those of 43 bulk crystals (Crystallography Open Database), 36 of them with halogens outermost. On the 40 that gave a value it was 0.02 Å too wide on average, and 0.11 Å off in a change between two of them, against 1.0 Å for predicting none. Only three had gaps under 2 Å, which came out about 0.16 Å too narrow, and without them the error is 0.09 Å against 0.46. All but one had at most 8 atoms in a layer's cell, as only half of the list does. The comparison leaves out hydroxides, which are unchecked, and five layers with pnictogens outermost that had been compared earlier, one of which was 1.1 Å wider than its bulk crystal. The stiffnesses were compared with 13 crystals' each, nearly all from a bulk crystal's elastic constants or vibrations, which needn't be a bilayer's. A change in the shear stiffness was off by a factor of 2.3, against 2.7 for predicting none, and one in the normal stiffness by a factor of 2.6, which is no better than predicting none. Without that same pnictogen the factors are 1.5 and 1.9. The work of separation is unchecked.", "properties": {"gap between the layers": {"bar": "met", "least_change_taken_as_resolved": "0.35 Å"}}, "failed": {"normal stiffness": "an error in a change of 0.96 in the logarithm, against a bar of 0.25 and 0.88 for predicting no change"}}, "start": "The layers began as they lie in a measured crystal, of space group 2 (the Crystallography Open Database's entry 7052608; Pospisil et al., New Journal of Chemistry, 2011). Their gap began at 2.12 Å. Once relaxed, they were pressed 1.2 Å closer and relaxed again, which led to the same energy, within 0.002 J/m².", "spins": "The calculation has no spin polarisation, since parallel spins didn't lower the energy of one layer, as it began, by over 5 meV a cell.", "k_mesh": [15, 7], "values": {"normal_stiffness_GPa_per_nm": 47.4, "breathing_mode_per_cm": 37.3, "breathing_mode_share_of_rigid_motion": 0.9, "shear_stiffness_GPa_per_nm": 13.5, "shear_modes_per_cm": [14.0, 22.6], "gap_between_outermost_nuclei_angstrom": 1.976, "nearest_atoms": "H–H", "nearest_distance_angstrom": 2.77, "work_of_separation_J_per_m2": 0.275, "rigid_pull_angstrom_and_J_per_m2": [[-0.3595, 0.0531], [-0.1795, 0.0111], [0.0005, 0.0], [0.1805, 0.0078], [0.3605, 0.0262], [0.5405, 0.0495], [0.7205, 0.0743], [0.9005, 0.0984], [1.0805, 0.1209]], "one_layer_as_it_lies_in_the_joint": {"method": "HSE06 plus r²SCAN's spin–orbit shift", "band_gap_eV": 1.75}, "bilayer": {"method": "HSE06 plus r²SCAN's spin–orbit shift", "band_gap_eV": 1.9}}, "structure_before_relaxing": {"lattice_angstrom": [[3.901, 0.0, 0.0], [-2.0872, 8.4809, 0.0], [0.0, 0.0, 25.92]], "symbols": ["Cu", "Br", "Br", "Cu", "C", "N", "C", "C", "C", "N", "H", "H", "H", "H", "Cu", "Br", "Br", "Cu", "C", "N", "C", "C", "C", "N", "H", "H", "H", "H"], "positions_angstrom": [[-0.068, 3.381, 10.502], [-0.079, 4.39, 8.186], [1.893, 4.091, 11.854], [1.882, 5.1, 9.539], [3.39, 0.815, 9.101], [-0.005, 1.384, 10.205], [0.517, 0.546, 11.109], [-1.576, 7.666, 10.94], [1.297, 7.934, 8.931], [1.818, 7.097, 9.835], [3.026, 1.368, 8.419], [0.905, 0.908, 11.898], [-1.212, 7.112, 11.621], [0.909, 7.573, 8.143], [0.479, 7.005, 16.381], [0.468, 8.013, 14.066], [-1.461, 7.714, 17.734], [0.615, 0.242, 15.418], [0.036, 4.438, 14.98], [0.543, 5.007, 16.085], [1.064, 4.17, 16.989], [1.059, 2.809, 16.819], [0.031, 3.077, 14.811], [0.552, 2.24, 15.715], [-0.328, 4.992, 14.299], [1.452, 4.531, 17.777], [1.422, 2.255, 17.501], [-0.358, 2.716, 14.022]], "layer": [0, 0, 0, 0, 0, 0, 0, 0, 0, 0, 0, 0, 0, 0, 1, 1, 1, 1, 1, 1, 1, 1, 1, 1, 1, 1, 1, 1]}, "structure": {"lattice_angstrom": [[3.7699, 0.0296, 0.0], [-1.9522, 8.2686, 0.0], [0.0, 0.0, 25.92]], "symbols": ["Cu", "Br", "Br", "Cu", "C", "N", "C", "C", "C", "N", "H", "H", "H", "H", "Cu", "Br", "Br", "Cu", "C", "N", "C", "C", "C", "N", "H", "H", "H", "H"], "positions_angstrom": [[-0.068, 3.345, 10.395], [-0.077, 4.29, 8.104], [1.822, 4.012, 11.878], [1.812, 4.966, 9.559], [3.23, 0.838, 9.049], [-0.024, 1.391, 10.147], [0.475, 0.569, 11.083], [-1.489, 7.464, 10.929], [1.267, 7.736, 8.894], [1.769, 6.912, 9.833], [2.827, 1.5, 8.291], [0.899, 1.024, 11.972], [-1.087, 6.812, 11.696], [0.848, 7.268, 8.01], [0.562, 6.876, 16.36], [0.552, 7.83, 14.041], [-1.319, 7.522, 17.816], [0.624, 0.199, 15.525], [0.093, 4.349, 14.991], [0.606, 4.93, 16.087], [1.107, 4.106, 17.026], [1.096, 2.736, 16.871], [0.081, 2.974, 14.836], [0.58, 2.152, 15.773], [-0.309, 5.0, 14.224], [1.526, 4.574, 17.91], [1.499, 2.074, 17.629], [-0.343, 2.52, 13.948]], "layer": [0, 0, 0, 0, 0, 0, 0, 0, 0, 0, 0, 0, 0, 0, 1, 1, 1, 1, 1, 1, 1, 1, 1, 1, 1, 1, 1, 1]}, "run_times": ["r²SCAN+rVV10 single points, 2 runs (14 atoms): 26 to 31 s each on 16 vCPUs (AMD EPYC, Intel Xeon).", "r²SCAN+rVV10 relaxation of the lattice in the DFT code, 2 runs (28 atoms): 907 to 1,271 s each on 16 vCPUs (AMD EPYC, Intel Xeon).", "r²SCAN+rVV10 relaxation, 3 runs (14 to 28 atoms): 32 to 353 s each on 16 vCPUs (AMD EPYC).", "r²SCAN+rVV10 single points, 21 runs (28 atoms): 112 to 425 s each on 16 vCPUs (AMD EPYC, Intel Xeon).", "r²SCAN+rVV10 band edges, 4 runs (14 to 28 atoms): 15 to 45 s each on 16 vCPUs (AMD EPYC).", "r²SCAN spin–orbit band edges, 2 runs (14 to 28 atoms): 39 to 97 s each on 60 vCPUs (AMD EPYC).", "HSE06 band edges, 2 runs (14 to 28 atoms): 255 to 706 s each on 16 vCPUs (AMD EPYC)."]}